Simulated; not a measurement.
{"formula": "PtSbP", "space_group": "P2_13", "property": "refractive index and optical absorption", "method": {"name": "r²SCAN by independent particles, moved to HSE06's gap, without excitons, local fields, phonons or spin–orbit coupling", "program": "dft", "known_error": "In our tests on 54 crystals with direct gaps over 1.2 eV, it missed the refractive index measured below the gap by 3% on average, while Abbe numbers were about a quarter too high, and absorption near the edge was often only half the measured."}, "notes": ["If p, d or f levels of Pt and Sb form a band edge, spin–orbit coupling mixes them, which can brighten a weak or forbidden transition, though not one that parity forbids.", "The onsets share the error of HSE06's gap. In our tests on nine compounds of Pd, Pt or Ir without moments, none an oxide, fluoride or chloride, HSE06 missed the measured gap by 0.3 eV on average, either way.", "Coordinates of k are in the reciprocal axes of the conventional cell."], "caution": "Some of these results are doubtful; see the notes after them.", "values": {"refractive_index_at_long_wavelengths": 4.62, "electronic_permittivity": 21.4, "refractive_index_at_589_nm": 5.66, "abbe_number": null, "onset_of_direct_absorption_at_1_per_μm_eV": 1.2, "onset_above_band_gap_eV": 0.48, "onset_of_direct_absorption_at_10_per_μm_eV": 1.42, "direct_absorption_at_589_nm_per_μm": 47, "efficiency_of_an_ideal_solar_cell_0.5_μm_thick_by_direct_absorption_percent": 16.0}, "structure": {"cell": {"a": 6.119}, "sites": [["Pt", "4a", 0.0178, 0.0178, 0.0178], ["Sb", "4a", 0.3817, 0.3817, 0.3817], ["P", "4a", 0.6184, 0.6184, 0.6184]], "relaxed_in": "r²SCAN", "starting_structure": "a calculated one from the Alexandria database"}, "ground_state": {"method": "r²SCAN", "program": "dft", "energy_above_hull_meV_per_atom": 83, "magnetic_order": "none"}, "notes_on_the_results": {"notes": ["Every transition is moved up by 0.20 eV, which makes the least direct gap 1.16 eV, as in HSE06. The band gap in HSE06 is 0.72 eV, and without phonons nothing is absorbed between the two.", "The transition across r²SCAN's least direct gap, at a point near k = (0.24, 0, 0), is weak: its Kane energy 2|p|²/m is 0.32 eV, as a mean over polarisations. The first transition at that point whose mean Kane energy is 1 eV or more lies 1.70 eV higher.", "Up to 8 eV, the mean ε₂, smoothed by 0.1 eV, has a peak of 28 at 3.0 eV.", "Light of 589 nm lies above the direct gap, so the index there is the real part of a complex one, which we haven't tested and which can change fast with the wavelength. The index doesn't rise from 656 nm to 486, where it is 5.67 and 5.02, so it has no Abbe number.", "Sunlight (AM1.5G) offers 59.5 mA/cm² above the band gap of 0.72 eV, of which a film 500 nm thick on a mirror, with no reflection at its front, absorbs 40.1 by direct transitions. With only the radiative loss of a perfect absorber with that gap, a film's efficiency would be 16.0%. With so indirect a gap a real film also absorbs with a phonon's help, as silicon does, and could be far more efficient.", "The remaining notes are on the crystal's structure and ground state.", "Without spin–orbit coupling, a narrow gap in r²SCAN of a compound of Sb, Te, Hg or Tl can be too wide as well as too narrow."]}, "run_times": {"this_property": ["HSE06 single point with band energies (12 atoms, 5×5×5 k-mesh, bands at 3 k-points): 48 s on 16 vCPUs (AMD EPYC).", "r²SCAN single point with independent-particle optics (12 atoms, 128 k-points, 141 bands, k·p interpolation between the k-points): 44 s on 4 vCPUs (AMD EPYC).", "r²SCAN single point with independent-particle optics (12 atoms, 128 k-points, 1 k-point for the optics, 38 empty bands): 18 s on 4 vCPUs (AMD EPYC).", "Together these used 17 vCPU-minutes."]}}